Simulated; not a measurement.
{"formula": "NaCdAs", "space_group": "Pnma", "property": "relaxed structure and formation energy", "method": {"name": "r²SCAN", "program": "dft", "known_error": "On compounds other than oxides and halides in our tests, it missed measured formation enthalpies by 0.06 eV per atom and volumes by 1.6% on average. Its competing phases and elements may have used one too. Put on one zero, their energies agreed within 0.13 meV per atom in nine of ten, but about one magnetic run in fifty ended in another state."}, "notes": ["A learned potential took the relaxation's first steps, and DFT finished it. No distortion of lower symmetry was looked for, except any that an order of spins or orbitals brings, so the crystal may be unstable against one.", "The hull is built from a list of measured and predicted phases of these elements, in the same method. Most of those were relaxed by a learned potential and then loosely by DFT, which in a few left the potential's cell as it was.", "The formation energy is relative to bcc Na, hcp Cd and black As (not its usual form)."], "caution": "Some of these results are doubtful; see the notes after them.", "structure": {"cell": {"a": 7.549, "b": 4.461, "c": 8.071}, "sites": [["Na", "4c", 0.018, 0.25, 0.1741], ["Cd", "4c", 0.1507, 0.25, 0.5749], ["As", "4c", 0.2782, 0.25, 0.8912]], "relaxed_in": "r²SCAN", "before_relaxation": {"source": "a measured one from the Crystallography Open Database", "space_group": "Pnma", "cell": {"a": 7.576, "b": 4.471, "c": 8.044}, "sites": [["Na", "4c", 0.0161, 0.25, 0.1732], ["Cd", "4c", 0.1502, 0.25, 0.5745], ["As", "4c", 0.2791, 0.25, 0.8908]]}}, "values": {"formation_energy_eV_per_atom": -0.508, "energy_above_hull_meV_per_atom": 0, "cohesive_energy_eV_per_atom": 2.18, "band_gap_eV": 0.09, "gap_is_direct": true, "least_direct_gap_eV": 0.09, "density_g_per_cm3": 5.14, "volume_Å3_per_atom": 22.65, "magnetic_order": "none", "dimensions_of_bonding": 3, "is_polar": false, "nearest_neighbours_Å": {"Cd–As": 2.73, "Na–As": 3.01}, "neighbours": {"Na": "5 As (1 at 3.01, 2 at 3.20 and 2 at 3.23 Å) and 6 Cd at 3.27 to 3.45 Å", "Cd": "4 As (3 at 2.73 and 1 at 2.82 Å), 6 Na at 3.27 to 3.45 Å and 2 Cd at 3.41 Å [CdAs₄ tetrahedron, angles 104 to 116°]", "As": "4 Cd (3 at 2.73 and 1 at 2.82 Å) and 5 Na (1 at 3.01, 2 at 3.20 and 2 at 3.23 Å)"}, "shortest_distances_of_other_pairs_Å": {"Na–Na": 3.6}, "lowest_mixture_of_other_formulas": [{"formula": "NaCd4As3", "space_group": "R-3m", "share_of_atoms": 0.533, "formation_energy_eV_per_atom": -0.313, "structure_is_from": "the Materials Project"}, {"formula": "Na4CdAs2", "space_group": "R-3m", "share_of_atoms": 0.467, "formation_energy_eV_per_atom": -0.517, "structure_is_by_analogy": true}], "energy_above_that_mixture_meV_per_atom": -99}, "measured": ["Measured at an unlisted temperature: a = 7.576 Å, b = 4.471 Å and c = 8.044 Å (Zeitschrift für Naturforschung B 34, 1686, 1979; COD 7222182). The relaxed volume is 0.2% smaller. In the measured cell, the relaxed fractional coordinates put every atom within 0.02 Å of its measured place.", "Measured: volume 22.71 Å³/atom (diffraction)."], "notes_on_the_results": {"notes": ["With a gap as narrow as this crystal's, r²SCAN can put the wrong valley lowest, as it does in Ge.", "Through its 5 As, Na shares edges with 6 Na and 6 Cd, and corners with 8 Na (Na–As–Na 136°) and 8 Cd. Through its 4 As, Cd shares edges with 6 Na and 2 Cd, and corners with 8 Na and 8 Cd (Cd–As–Cd 109 to 125°).", "Learned potentials relaxed some other structures of this formula and put them higher, and DFT didn't calculate them, so one may still be lower. The nearest are in space groups F-43m and P4/nmm, and are estimated to lie about 25 and 30 meV per atom higher.", "The relaxed crystal is itself among the listed phases, one from the Materials Project, and the Materials Project or the COD lists a sample in its space group.", "No lower state came from starting with parallel spins.", "The band gap is direct, at Γ.", "In r²SCAN, a gap as narrow as this crystal's is often half the real one, or less."]}, "run_times": {"relaxation_and_ground_state": ["r²SCAN single point, 5 runs (12 atoms): from 14 s (128 k-points, light settings) to 34 s (320 k-points) on 4 vCPUs (AMD EPYC), summing to 2.0 min.", "r²SCAN relaxation (12 atoms, 144 k-points, 4 steps): 12 s on 16 vCPUs (AMD EPYC).", "r²SCAN single point with band energies (12 atoms, 168 k-points, bands at 170 k-points): 14 s on 16 vCPUs (AMD EPYC).", "r²SCAN single point with band energies, 2 runs (12 atoms, 168 k-points, bands at 4 k-points): 24 to 25 s each on 4 vCPUs (AMD EPYC).", "Together these used 18 vCPU-minutes."]}}